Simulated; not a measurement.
{"formula": "Gd3OsO7", "space_group": "Amm2", "property": "electric field gradients and quadrupole couplings", "method": {"name": "r²SCAN", "program": "dft", "known_error": "These runs use the DFT code's usual PAW data, as the ground state did."}, "notes": ["The gradients are for atoms at rest. Vzz is the tensor's principal value of largest size. A coupling is the size of eQVzz/h, for the isotope's tabulated quadrupole moment Q (Stone, IAEA, INDC(NDS)-0833, 2021). A site's number counts its element's sites in the structure's order.", "Spin–orbit coupling is left out, which can move the gradients at and beside Gd and Os. In our tests it moved some heavy elements' by next to nothing, and Bi's in Bi₂Se₃ by over half.", "The gradient at Gd1, Gd2 and Gd3 is less sure than the known error says: in our tests on three metals, Gd's was 0.4 to 1.6 times the measured one.", "We haven't compared a gradient at Os with measurement, so the known error doesn't cover it.", "The gradients are those of the magnetic state, whose order, uneven filling of the orbitals or slight distortion can give a site a gradient or an asymmetry that the structure's symmetry forbids. Where it makes a site's atoms differ, the largest is given. An NQR line leaves out the hyperfine field of that order, which would split it.", "The gradient at Os depends on how its open d shell is filled, which spin–orbit coupling, left out here, can change. In our tests on four salts of Fe with nearly degenerate d orbitals, the splittings were mostly 1.6 to 3 times too large.", "The remaining notes are on the crystal's structure and ground state.", "With spin–orbit coupling a gap in r²SCAN is usually too narrow, so it needn't be nearer the real one than the gap without.", "The magnetic orders were compared without spin–orbit coupling, which is strong on Os, and can change which is lowest.", "r²SCAN can choose the wrong magnetic order, or give one to a crystal that really has none."], "caution": "Some of these results are doubtful; see the notes after them.", "structure": {"cell": {"a": 7.419, "b": 10.627, "c": 7.418}, "sites": [["Gd", "4c", 0.2484, 0, 0], ["Gd", "4d", 0, 0.2243, 0.3165], ["Gd", "4e", 0.5, 0.2307, 0.7282], ["Os", "4c", 0.251, 0, 0.525], ["O", "2a", 0, 0, 0.4508], ["O", "2b", 0.5, 0, 0.6043], ["O", "4d", 0, 0.1337, 0.0443], ["O", "4e", 0.5, 0.132, 0.9978], ["O", "8f", 0.2148, 0.126, 0.718], ["O", "8f", 0.2869, 0.1283, 0.3416]], "relaxed_in": "r²SCAN", "starting_structure": "a calculated one from the Materials Project"}, "values": {"sites": {"Gd1": {"Vzz_1e21_V_per_m2": 25.8, "asymmetry": 0.82, "isotope": "155Gd", "quadrupole_coupling_size_MHz": 793, "highest_NQR_line_MHz": 439}, "Gd2": {"Vzz_1e21_V_per_m2": 22.2, "asymmetry": 0.71, "isotope": "155Gd", "quadrupole_coupling_size_MHz": 682, "highest_NQR_line_MHz": 369}, "Gd3": {"Vzz_1e21_V_per_m2": 21.4, "asymmetry": 0.96, "isotope": "155Gd", "quadrupole_coupling_size_MHz": 658, "highest_NQR_line_MHz": 376}, "Os": {"Vzz_1e21_V_per_m2": 11.7, "asymmetry": 0.6, "Vzz_axis": "at 12° to its shortest bond (to O)", "isotope": "189Os", "quadrupole_coupling_size_MHz": 244, "highest_NQR_line_MHz": 129}, "O1": {"Vzz_1e21_V_per_m2": 7.68, "asymmetry": 0.31, "isotope": "17O", "quadrupole_coupling_size_MHz": 4.75, "highest_NQR_line_MHz": 1.4}, "O2": {"Vzz_1e21_V_per_m2": 7.86, "asymmetry": 0.28, "isotope": "17O", "quadrupole_coupling_size_MHz": 4.87, "highest_NQR_line_MHz": 1.44}, "O3": {"Vzz_1e21_V_per_m2": -1.39, "asymmetry": 0.67, "isotope": "17O", "quadrupole_coupling_size_MHz": 0.858, "highest_NQR_line_MHz": 0.24}, "O4": {"Vzz_1e21_V_per_m2": 1.11, "asymmetry": 0.9, "isotope": "17O", "quadrupole_coupling_size_MHz": 0.689, "highest_NQR_line_MHz": 0.185}, "O5": {"Vzz_1e21_V_per_m2": 5.39, "asymmetry": 0.25, "isotope": "17O", "quadrupole_coupling_size_MHz": 3.34, "highest_NQR_line_MHz": 0.99}, "O6": {"Vzz_1e21_V_per_m2": 5.57, "asymmetry": 0.21, "isotope": "17O", "quadrupole_coupling_size_MHz": 3.45, "highest_NQR_line_MHz": 1.03}}}, "ground_state": {"method": "r²SCAN", "program": "dft", "energy_above_hull_meV_per_atom": 0, "magnetic_order": "ferrimagnetic", "kind_of_order_is_decided_in_this_method": false}, "notes_on_the_results": {"notes": ["By Löwdin's projections in the DFT code, Os's d orbitals hold 5.70 electrons, and dxy + dx²−y² − (dxz + dyz)/2 − dz² is +0.04, with z along the axis of Vzz. These counts move charge from anions to cations, so they compare only between sites with like neighbours, and to about 0.03 electron. A positive imbalance makes Vzz more positive, but uneven p orbitals, which aren't counted, often outweigh it.", "Where the asymmetry is near 1, Vzz's sign and axis say little.", "The remaining notes are on the crystal's structure and ground state.", "The crystal's relaxation began in space group Cmcm with 22 atoms in the primitive cell, and didn't keep that symmetry.", "The magnetic order is undecided, since the lowest states are too close to rank with confidence.", "Without a U, the gap in r²SCAN of a compound with moments on an open d shell can be several times too narrow."]}, "run_times": {"this_property": ["r²SCAN single point with electric field gradients (22 atoms, 144 k-points, spin-polarised): 3.2 min on 16 vCPUs (Intel Xeon).", "r²SCAN single point (22 atoms, 144 k-points, spin-polarised): 4.2 min on 16 vCPUs (AMD EPYC).", "Together these used 2.0 vCPU-hours."]}}